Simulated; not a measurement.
{"formula": "HfTi5N5", "space_group": "C2/m", "property": "Bader charges", "method": {"name": "r²SCAN, with Bader's analysis of the density", "program": "our DFT code", "known_error": "In our tests on over 100 crystals, our DFT code's and VASP's mean charges of an element differed by 0.01 e in the median, and by about 0.3 e at most, in perchlorates, where our DFT code's match a calculation with all the electrons."}, "notes": ["Sites are numbered by element in the order of the structure's list, and are given only where an element's atoms differ by 0.05 e or more.", "A Bader charge is not an oxidation state: in a salt it's usually smaller, and in an alloy it also counts how the atoms share the space.", "Our own script averages the atoms' charges, and gives any maximum of the density on a bond between two like atoms of a non-metal or metalloid to those atoms.", "Electrons between the atoms, as in an electride, count as an atom's unless the density has a maximum there.", "The values leave out spin–orbit coupling."], "structure": {"cell": {"a": 9.59, "b": 4.314, "c": 6.043, "beta": 108.58}, "sites": [["Hf", "2a", 0, 0, 0], ["Ti", "2c", 0, 0, 0.5], ["Ti", "4i", 0.3232, 0, 0.6661], ["Ti", "4i", 0.3276, 0, 0.1605], ["N", "2b", 0, 0.5, 0], ["N", "4i", 0.1683, 0, 0.8297], ["N", "4i", 0.1685, 0, 0.3399]], "relaxed_in": "r²SCAN", "starting_structure": "a calculated one from the Alexandria database"}, "values": {"mean_charges_e": {"Hf": 2.18, "Ti": 1.48, "N": -1.92}, "charges_of_unlike_sites_e": {"Ti1": 1.16, "Ti2": 1.6, "Ti3": 1.52}, "mean_basin_volumes_Å3": {"Hf": 10.0, "Ti": 10.1, "N": 11.6}}, "ground_state": {"method": "r²SCAN", "program": "our DFT code", "energy_above_hull_meV_per_atom": 36, "magnetic_order": "none"}, "run_times": {"this_property": ["Our DFT code, r²SCAN single point with Bader charges (11 atoms, 864 k-points, spin-polarised): 82 s on 16 vCPUs (AMD EPYC)."]}}